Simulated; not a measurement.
{"material": "amorphous Ge₂₅Se₇₀S₅", "family": "selector and phase-change alloys", "design": {"base": "Se", "second": "Ge", "second_percent": 25, "third": "S", "third_percent": 5, "fourth": null, "fourth_percent": 0}, "nominal_atomic_percent": {"Ge": 25.0, "S": 5.0, "Se": 70.0}, "method": "One cell of this glass, which learned potentials quenched from the melt and DFT then relaxed. One cell's values scatter about the glass's. The melts were cooled under a load, which was chosen to bring six trial glasses near their measured densities. So fast a quench leaves more disorder than a real glass has, and the composition may really crystallise or unmix. VASP then calculated the cells in r²SCAN+rVV10 at one k-point, without spin. A learned potential proposes how the ions follow a strain or a field, and directions in which it slides are pinned. That can leave one cell's modulus a fifth too high. The moduli are Voigt's averages, an upper bound. Neighbours are counted within 0.4 Å of the sum of their covalent radii but not across four-membered rings, and their means are over the atoms. The mean bond length averages each kind of bond's median. The formation energy is from the elements' crystals and molecules, with no correction. The electrons' responses are plain r²SCAN's. The spectrum is of independent electrons on a finer mesh, with the empty bands raised by HSE06's shift. Tauc's line is fitted where α is 100,000 to 400,000 per cm. The index is at 1550 nm, from that spectrum alone. The index leaves out the defects' absorption, below the Tauc gap or under 0.25 eV in r²SCAN. A nearly gapless cell's index can be a fifth from the others'.", "check_against_measurements": {"summary": "Against measurements on chalcogenide films and glasses, this method's mean error, and its root-mean-square error in a change, were: density 3% low and 4% (32 cases, and 1 with no value); Young's modulus 14% low and 20% (32 cases); index 7% high and 11% (18 cases); dielectric constant κ 4% high and 24% (8 cases, and 2 with no value); Tauc gap 22% low and 29% (27 cases). Over amorphous materials of all sorts, they were 1% high and 2% for 50 bond lengths, and 1% high and 13% for 53 coordination numbers. Between like materials the Tauc gap did no better than predicting no change. There were too few cases to judge dielectric constant κ. No formation energy or thermal conductivity was compared.", "properties": {"density": {"bar": "met", "least_change_taken_as_resolved": "10%"}, "Young's modulus": {"bar": "missed, with an error in a change of 20%, against a bar of 13% and 44% for predicting no change", "least_change_taken_as_resolved": "22%"}, "refractive index": {"bar": "missed, with an error in a change of 11%, against a bar of 3.5% and 22% for predicting no change", "least_change_taken_as_resolved": "13%"}, "mean bond length": {"bar": "missed, with an error in a change of 2.7% among films, against a bar of 2% and 22% for predicting no change", "least_change_taken_as_resolved": "4%"}, "mean coordination number": {"bar": "missed, with an error in a change of 13% (15% among films), against a bar of 10% and 69% for predicting no change", "least_change_taken_as_resolved": "17%"}}, "failed": {"Tauc gap, between like materials": "an error in a change of 29%, against a bar of 9% and 24% for predicting no change"}}, "atoms_in_the_cell": {"Ge": 25, "S": 5, "Se": 70}, "density_g_per_cm3": 3.925, "youngs_modulus_gpa": 12.48, "mean_coordination": 2.5, "mean_bond_length_angstrom": 2.363, "formation_energy_ev_per_atom": -0.148, "static_dielectric_constant": 7.059, "refractive_index": 2.357, "tauc_gap_ev": 2.019, "bulk_modulus_gpa": 9.461, "shear_modulus_gpa": 4.875, "electronic_dielectric_constant": 5.517, "hse06_gap_between_levels_at_gamma_ev": 2.166, "failures": [], "structure_from_the_learned_potential": {"cubic_cell_side_angstrom": 14.645, "positions_angstrom": {"Ge": [[3.359, 12.672, 6.554], [7.483, 5.075, 10.067], [5.249, 9.383, 0.012], [8.644, 8.561, 0.854], [2.396, 4.15, 5.795], [3.26, 2.378, 13.342], [14.151, 10.869, 11.989], [7.772, 12.14, 10.861], [12.615, 13.83, 7.895], [1.723, 1.425, 1.62], [2.866, 13.987, 9.303], [8.828, 1.146, 0.173], [5.467, 1.112, 1.18], [7.618, 3.297, 2.781], [13.749, 5.179, 11.146], [4.781, 4.192, 8.939], [14.553, 12.9, 0.425], [10.538, 7.978, 3.73], [1.624, 7.471, 5.05], [0.327, 6.382, 8.166], [10.393, 5.197, 10.86], [9.401, 0.141, 6.726], [0.803, 10.858, 4.706], [1.743, 9.964, 13.701], [13.055, 8.683, 6.178]], "S": [[5.537, 2.557, 2.86], [0.791, 6.401, 10.357], [12.019, 6.586, 11.443], [8.543, 3.304, 0.726], [0.863, 0.299, 9.716]], "Se": [[5.219, 11.272, 6.137], [12.775, 7.295, 8.055], [11.894, 8.127, 1.747], [4.229, 14.442, 11.169], [5.842, 10.883, 11.545], [0.179, 0.606, 0.014], [13.13, 12.648, 13.185], [13.095, 3.5, 9.58], [14.395, 4.191, 13.201], [12.834, 10.582, 10.035], [4.652, 4.194, 6.58], [13.365, 12.848, 2.488], [8.14, 12.882, 7.367], [3.276, 8.212, 13.975], [5.369, 11.571, 13.724], [9.204, 10.721, 0.065], [9.244, 2.243, 4.163], [11.183, 0.655, 0.398], [7.212, 5.563, 3.379], [11.889, 1.668, 2.315], [0.346, 4.274, 7.041], [5.572, 2.056, 13.65], [9.17, 8.933, 11.327], [3.989, 0.175, 7.373], [12.097, 12.624, 5.891], [5.387, 9.528, 2.355], [9.29, 13.209, 12.428], [2.546, 11.73, 8.568], [6.823, 7.682, 14.222], [11.943, 12.758, 9.914], [2.515, 5.605, 3.921], [2.755, 3.315, 9.774], [4.814, 11.804, 2.639], [5.5, 6.317, 9.77], [10.308, 6.936, 0.484], [7.006, 13.728, 9.246], [0.495, 1.845, 3.595], [10.55, 14.053, 4.781], [8.469, 5.141, 12.238], [13.742, 10.609, 3.032], [12.143, 4.052, 14.106], [10.933, 9.463, 5.535], [12.481, 4.009, 1.699], [2.149, 7.618, 7.362], [2.393, 0.235, 12.652], [8.39, 8.829, 3.209], [8.661, 0.855, 12.422], [14.256, 8.964, 13.409], [2.576, 9.39, 4.137], [8.935, 10.494, 9.59], [8.007, 1.984, 6.192], [8.469, 5.695, 5.333], [2.328, 1.89, 5.056], [0.127, 0.168, 7.633], [2.444, 3.442, 0.68], [11.028, 0.93, 8.235], [7.35, 14.294, 1.296], [1.858, 11.578, 0.789], [11.268, 3.006, 10.991], [1.788, 13.011, 4.771], [3.527, 14.508, 1.768], [10.52, 10.082, 12.864], [14.423, 10.52, 6.841], [6.239, 12.43, 4.376], [6.677, 2.904, 9.57], [2.857, 4.237, 11.913], [13.98, 7.404, 4.416], [10.647, 5.715, 4.501], [9.362, 5.777, 8.801], [1.835, 11.177, 11.665]]}}, "structure_relaxed_by_dft": {"cubic_cell_side_angstrom": 14.697, "positions_angstrom": {"Ge": [[3.285, 12.782, 6.647], [7.468, 5.174, 10.064], [5.436, 9.52, 14.677], [8.791, 8.62, 0.887], [2.392, 4.206, 5.737], [3.27, 2.418, 13.417], [14.247, 10.857, 12.111], [7.752, 12.21, 10.781], [12.759, 13.827, 8.013], [1.656, 1.388, 1.558], [2.906, 14.116, 9.428], [8.737, 0.995, 0.098], [5.455, 1.134, 1.266], [7.686, 3.196, 2.802], [13.741, 5.172, 11.138], [4.769, 4.198, 8.913], [14.661, 12.847, 0.484], [10.584, 7.966, 3.831], [1.64, 7.552, 5.066], [0.322, 6.374, 8.164], [10.385, 5.355, 10.856], [9.526, 0.161, 6.798], [0.784, 10.921, 4.795], [1.896, 10.029, 13.729], [13.109, 8.722, 6.228]], "S": [[5.637, 2.371, 3.097], [0.781, 6.35, 10.356], [12.065, 6.661, 11.476], [8.489, 3.15, 0.689], [0.89, 0.356, 9.885]], "Se": [[5.171, 11.423, 6.197], [12.819, 7.284, 8.064], [11.993, 8.019, 1.866], [4.368, 14.605, 11.219], [5.79, 11.037, 11.537], [0.192, 0.477, 14.605], [13.036, 12.332, 13.528], [13.056, 3.554, 9.521], [14.319, 4.065, 13.143], [13.014, 10.52, 10.127], [4.64, 4.096, 6.55], [13.565, 12.997, 2.589], [8.14, 12.988, 7.317], [3.536, 8.363, 13.809], [5.558, 11.716, 13.764], [9.423, 10.754, 0.065], [9.407, 2.253, 4.159], [11.091, 0.467, 0.276], [7.324, 5.519, 3.188], [11.852, 1.521, 2.163], [0.374, 4.271, 7.013], [5.57, 2.388, 13.93], [9.053, 9.058, 11.384], [3.894, 0.256, 7.423], [12.213, 12.67, 6.001], [5.418, 9.628, 2.337], [9.301, 13.295, 12.295], [2.551, 11.854, 8.705], [6.977, 7.776, 14.285], [12.077, 12.679, 9.979], [2.549, 5.714, 3.908], [2.775, 3.308, 9.815], [4.751, 11.887, 2.64], [5.443, 6.346, 9.724], [10.386, 6.914, 0.565], [6.938, 13.787, 9.168], [0.453, 1.736, 3.57], [10.755, 14.194, 4.88], [8.464, 5.211, 12.243], [13.73, 10.738, 3.165], [12.047, 3.87, 13.992], [10.992, 9.523, 5.581], [12.183, 3.914, 1.56], [2.159, 7.622, 7.39], [2.527, 0.238, 12.755], [8.452, 8.845, 3.24], [8.44, 0.803, 12.405], [14.577, 8.836, 13.327], [2.594, 9.49, 4.185], [8.998, 10.572, 9.581], [8.325, 2.164, 6.3], [8.376, 5.674, 5.256], [2.353, 1.972, 4.926], [0.169, 0.234, 7.792], [2.292, 3.445, 0.656], [11.102, 0.786, 8.449], [7.249, 14.242, 1.263], [1.848, 11.448, 0.932], [11.156, 3.119, 10.854], [1.696, 13.098, 4.867], [3.493, 14.576, 1.76], [10.609, 9.951, 12.892], [14.514, 10.508, 6.951], [6.133, 12.577, 4.399], [6.739, 2.984, 9.503], [2.9, 4.254, 11.943], [14.04, 7.471, 4.44], [10.631, 5.727, 4.643], [9.327, 5.985, 8.821], [1.826, 11.511, 11.869]]}}, "run_times": ["melt and quench on a learned NEP in LAMMPS, and an anneal on PET-MAD-S 1.6, 6 runs (100 atoms): 1,013 to 1,181 s each on 4 vCPUs (AMD EPYC).", "r²SCAN+rVV10 relaxation in VASP, 6 runs (100 atoms): 610 to 1,717 s each on 16 vCPUs (AMD EPYC, Intel Xeon).", "r²SCAN response to a field in VASP, 4 runs (100 atoms): 1,202 to 1,929 s each on 16 vCPUs (Intel Xeon).", "r²SCAN+rVV10 force constants in VASP, 4 runs (100 atoms): 598 to 947 s each on 16 vCPUs (AMD EPYC, Intel Xeon).", "r²SCAN+rVV10 elastic constants in VASP, 6 runs (100 atoms): 737 to 1,192 s each on 16 vCPUs (AMD EPYC, Intel Xeon).", "HSE06 levels in VASP, 4 runs (100 atoms): 155 to 187 s each on 16 vCPUs (AMD EPYC, Intel Xeon).", "r²SCAN optical spectrum in VASP, 4 runs (100 atoms): 410 to 1,682 s each on 16 vCPUs (AMD EPYC, Intel Xeon)."]}